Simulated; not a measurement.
{"formula": "Zr7Co2Pd2", "space_group": "Imm2", "property": "electric field gradients and quadrupole couplings", "method": {"name": "r²SCAN", "program": "our DFT code", "known_error": "In our tests on 74 crystals, 83 quadrupole couplings of various elements lay typically 10% from the measured ones, and within 25% four times in five, though small ones can be far off."}, "notes": ["The gradients are for atoms at rest. Vzz is the tensor's principal value of largest size. A coupling is the size of eQVzz/h, for the isotope's tabulated quadrupole moment Q (Stone, IAEA, INDC(NDS)-0833, 2021). A site's number counts its element's sites in the structure's order.", "The remaining notes are on the crystal's structure and ground state.", "r²SCAN puts the magnetic metals Cr, Fe and Co too low in energy beside many of their compounds, so one that has been made can seem unstable, most of all where that element is among its competing phases."], "caution": "Some of these results are doubtful; see the notes after them.", "structure": {"cell": {"a": 3.341, "b": 14.22, "c": 9.043}, "sites": [["Zr", "2a", 0, 0, 0], ["Zr", "4d", 0, 0.1318, 0.3938], ["Zr", "4d", 0, 0.3112, 0.6108], ["Zr", "4d", 0, 0.3717, 0.2558], ["Co", "4d", 0, 0.2286, 0.9125], ["Pd", "2a", 0, 0, 0.6188], ["Pd", "2b", 0, 0.5, 0.7583]], "relaxed_in": "r²SCAN", "starting_structure": "a calculated one from the Alexandria database"}, "values": {"sites": {"Zr1": {"Vzz_1e21_V_per_m2": -2.8, "asymmetry": 0.06, "isotope": "91Zr", "quadrupole_coupling_size_MHz": 11.9, "highest_NQR_line_MHz": 3.57}, "Zr2": {"Vzz_1e21_V_per_m2": -3.97, "asymmetry": 0.92, "isotope": "91Zr", "quadrupole_coupling_size_MHz": 16.9, "highest_NQR_line_MHz": 4.52}, "Zr3": {"Vzz_1e21_V_per_m2": -4.97, "asymmetry": 0.06, "isotope": "91Zr", "quadrupole_coupling_size_MHz": 21.2, "highest_NQR_line_MHz": 6.34}, "Zr4": {"Vzz_1e21_V_per_m2": 4.97, "asymmetry": 0.44, "isotope": "91Zr", "quadrupole_coupling_size_MHz": 21.2, "highest_NQR_line_MHz": 6.13}, "Co": {"Vzz_1e21_V_per_m2": 6.0, "asymmetry": 0.35, "Vzz_axis": "along a", "isotope": "59Co", "quadrupole_coupling_size_MHz": 61.0, "highest_NQR_line_MHz": 12.9}, "Pd1": {"Vzz_1e21_V_per_m2": -5.16, "asymmetry": 0.53, "isotope": "105Pd", "quadrupole_coupling_size_MHz": 82.3, "highest_NQR_line_MHz": 23.5}, "Pd2": {"Vzz_1e21_V_per_m2": -9.75, "asymmetry": 0.53, "isotope": "105Pd", "quadrupole_coupling_size_MHz": 156, "highest_NQR_line_MHz": 44.5}}}, "ground_state": {"method": "r²SCAN", "program": "our DFT code", "energy_above_hull_meV_per_atom": 89, "magnetic_order": "none"}, "notes_on_the_results": {"notes": ["By Löwdin's projections, Co's d orbitals hold 7.91 electrons, and dxy + dx²−y² − (dxz + dyz)/2 − dz² is 0.00, with z along the axis of Vzz. These counts move charge from anions to cations, so they compare only between sites with like neighbours, and to about 0.03 electron. A positive imbalance makes Vzz more positive, but uneven p orbitals, which aren't counted, often outweigh it.", "The gradient at Pd1 and Pd2 is what is left of large parts that cancel. In our repeats of gradients over 0.3 × 10²¹ V/m² that passed our other checks, our DFT code's and VASP's sizes differed by over a quarter at 3 of 36 sites of Pd and 12 of 55 of Pt.", "At Zr1, Zr2, Zr3, Zr4, Pd1 and Pd2, a coarser mesh of k-points may change the gradient by up to a quarter, or by 0.04 × 10²¹ V/m² where it is small.", "Where the asymmetry is near 1, Vzz's sign and axis say little."]}, "run_times": {"this_property": ["Our DFT code, r²SCAN single point with electric field gradients (11 atoms, 900 k-points): 28 s on 16 vCPUs (Intel Xeon).", "Our DFT code, r²SCAN single point with electric field gradients (11 atoms, 432 k-points): 31 s on 4 vCPUs (AMD EPYC).", "Our DFT code, r²SCAN single point (11 atoms, 432 k-points): 39 s on 4 vCPUs (AMD EPYC).", "Together these used 12 vCPU-minutes."]}}